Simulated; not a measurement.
{"step": "star-C4* → CCC* + C*", "abbreviations": {"star-C4": "three bare carbon atoms around a fourth, C4"}, "face": "CoSi(100)", "about": "Part of a survey of atoms and small clusters of C, B, Si and P, some with N or O, which a precursor or co-reactant might leave in the thermal atomic layer deposition of CoSi on itself. The slab was cut from the crystal at rev-vdW-DF2's lattice (a = 4.419 Å), and is 7.5 Å thick, with its lowest 50% of atoms held and Co and Si outermost. In rev-vdW-DF2 it had the lowest surface energy, by only 1 to 3%, of 29 endings of 6 low-index faces that aren't polar, each in its smallest cell, at chemical potentials midway between those of the film's equilibria with its two neighbouring solids. In rev-vdW-DF2's tests of this slab with Cl, CO and an adatom, a finer k-mesh than the energies' moved an energy of adsorption by up to 0.008 eV (0.5%), a wider cell (where the site was the same) by 0.005 eV (0.3%), and more held layers by 0.01 eV (0.7%), where the percentages are of those energies' mean size. The clean slab has no moment in rev-vdW-DF2, but r²SCAN+rVV10 has a magnetic state that is 20 meV an atom lower, which isn't used.", "method": "Plane-wave PAW DFT in our DFT code. rev-vdW-DF2 made the structures and vibrations, from starts that learned potentials proposed, and r²SCAN+rVV10, optB88-vdW and RPBE are single points on those structures. optB88-vdW is close kin to rev-vdW-DF2, so their agreement shows little, and RPBE has no dispersion, so it binds large fragments too weakly. A star marks what is adsorbed. Each fragment is alone in its cell on a clean face, where a film that grows is crowded and rough. Energies are electronic, with no zero-point energy unless they say so. The slab is Co48Si48, with its lowest 48 atoms held, in a cell of 1.17 nm² by 22.5 Å, with a dipole correction. Its k-mesh is 2×2 shifted for structures and 3×3 for energies, which are extrapolated from a Gaussian smearing of 0.2 eV. Each energy had a search for lower electronic states. rev-vdW-DF2's also tested for a magnet, and the other methods have spin only where it found one. Wavenumbers are with the slab held still, so by the reduced mass the stretch of a bond to one of its atoms is too low, by up to about half where that atom is much the lighter. Reactants and products are each at their lowest found, and apart, from runs that aren't among those timed here. Atoms count as bonded within 1.22 times the sum of their covalent radii plus 0.1 Å, and hollows of different stacking aren't told apart.", "search": "The learned potential PET-MAD began 18 scans and 40 guesses with the bonds half made, and refined the lowest, which it also tried at 24 other places. Another learned potential climbed from 32 copies of the lowest tops. DFT tried 3 of the lowest paths, and a lower one may exist. Moves between sites and conformers are taken to be faster than the step. One calculator jumped between all these structures, which is the likely cause of any warning on its trajectory's energy.", "known_errors": ["Against 15 barriers of small molecules on Ru, Rh, Ir and NiAl, derived from measurements (three are those of functionals that match molecular beams, one of them RPBE), the mean absolute error was 0.41 eV (46% of the mean size) in rev-vdW-DF2, 0.50 (55%) in r²SCAN+rVV10, 0.35 (39%) in optB88-vdW and 0.16 (18%) in RPBE. On average rev-vdW-DF2 put the 7 from the gas 0.56 eV (77%) too low, the 5 splittings on the surface 0.29 eV (31%) too low and the 3 recombinations 0.28 eV (22%) too high. In rev-vdW-DF2, 29 differences between them of over 0.2 eV (0.87 on average) were 58% off, and 86% had the right sign. So rev-vdW-DF2 missed our pass mark (0.2 eV and 25%, with differences under 50% off and 85% right in sign). RPBE met it. Trends between faces are barely tested. No measured case had a halogen, a precursor or a large ligand, or was on Mo or a silicide.", "No measured case had B, Si, P, a bare cluster or a C–C scission, and the error in an energy of formation grows with each atom.", "A random 162 steps were searched again on PET-MAD alone, about three times as hard and from another seed. In rev-vdW-DF2 its top was over 0.1 eV lower (about 14% of a typical barrier) in 24, and that much higher in 11. Only 10 of the lower ones were converged saddles that lead to the products, and those were at most 0.5 eV lower.", "As a test of the program alone, VASP made r²SCAN+rVV10 single points on the same structures for 1099 steps of smaller fragments without spin. Its barriers differed from our DFT code's by a mean 0.004 eV (0.6% of their mean size), and by at most 0.03."], "outcome": "The top is a saddle that was converged on DFT's forces, with a negative curvature along its mode. DFT relaxations from its two sides gave the structures before and after it. Those could stop at 0.05 eV/Å, so either may be a shelf and no true minimum.", "top_above_the_reactants_eV": {"rev-vdW-DF2": 1.5, "r²SCAN+rVV10": 1.49, "optB88-vdW": 1.44, "RPBE": 1.48, "range": "0.06 eV, 4% of their mean size (0.06 eV without RPBE)"}, "reaction_energy_eV": {"rev-vdW-DF2": 0.2, "r²SCAN+rVV10": 0.16, "optB88-vdW": 0.15, "RPBE": 0.24, "range": "0.09 eV, 48% of their mean size (0.05 eV without RPBE)", "signs": "agree"}, "rates": {"about": "By transition-state theory, at kT/h over the highest in free energy of the top and the two sides, with no tunnelling, diffusion or count of equivalent paths. Where two fragments meet, a constant is per site, and is to be multiplied by both coverages. The adsorbate's atoms vibrate harmonically on a rigid slab, with imaginary modes and those under 50 cm⁻¹ raised to that, which understates the entropy of what is loosely bound.", "°C": [200, 300, 400], "forward": {"rev-vdW-DF2_zero_point_change_to_the_top_eV": -0.07, "rev-vdW-DF2_prefactor_over_the_top_at_300_°C_per_s": "2.2e+13", "log10_rate_constant_per_s": {"rev-vdW-DF2": [-1.9, 0.8, 2.7], "r²SCAN+rVV10": [-1.8, 0.9, 2.8], "optB88-vdW": [-1.3, 1.3, 3.2], "RPBE": [-1.7, 1.0, 2.9], "range": [0.6, 0.5, 0.5], "range_without_RPBE": [0.6, 0.5, 0.5]}}, "backward": {"rev-vdW-DF2_zero_point_change_to_the_top_eV": -0.03, "rev-vdW-DF2_prefactor_over_the_top_at_300_°C_per_s": "6.6e+12", "log10_rate_constant_per_s": {"rev-vdW-DF2": [-0.8, 1.6, 3.3], "r²SCAN+rVV10": [-1.1, 1.4, 3.1], "optB88-vdW": [-0.7, 1.7, 3.4], "RPBE": [-0.1, 2.2, 3.8], "range": [1.0, 0.8, 0.7], "range_without_RPBE": [0.4, 0.3, 0.3]}}}, "in_rev-vdW-DF2": {"apart": {"star-C4*": "C to 2 Co and 1 Si (×2); C to 1 Co; C to 2 Co and 2 Si", "C*": "C to 3 Co and 2 Si", "CCC*": "C to 2 Co and 2 Si; C to 2 Co and 1 Si (×2)"}, "along_the_path": {"before": {"eV_against_the_top_on_the_structures_mesh": -1.51, "parting_C2–C3_Å": 1.48, "bonded": "C to 2 Co and 1 Si (×2); C to 1 Co; C to 2 Co and 2 Si"}, "top": {"eV_against_the_top_on_the_structures_mesh": 0.0, "parting_C2–C3_Å": 2.4, "bonded": "C to 2 Co and 1 Si (×2); C to 1 Co; C to 2 Co and 2 Si"}, "after": {"eV_against_the_top_on_the_structures_mesh": -0.17, "parting_C2–C3_Å": 2.95, "bonded": "C to 2 Co and 1 Si (×3); C to 2 Co and 2 Si"}}, "at_the_top": {"bonds_to_the_slab_Å": {"C1–Co(s)": [1.81, 2.34], "C1–Si(s)": [1.92], "C2–Co(s)": [2.07], "C3–Si(s)": [1.77, 1.84], "C3–Co(s)": [1.95, 2.17], "C4–Si(s)": [1.86], "C4–Co(s)": [1.94, 2.21]}, "own_bonds_Å": {"C1–C2": 1.37, "C2–C4": 1.33}, "bader_charge_e": -3.76, "bader_charges_e": {"C1": -0.79, "C2": -0.25, "C3": -1.82, "C4": -0.9}, "work_function_eV": {"clean": 4.79, "with_it": 5.0}, "d_band_centre_of_the_bonded_atoms_when_clean_eV": -1.12, "largest_move_of_a_slab_atom_Å": 0.47, "wavenumbers_cm-1": "260i 276 327 373 410 441 444 498 545 839 1150 1492", "structure_Å": "C1 0.00 0.00 1.13; C2 -0.08 1.35 1.31; C3 2.14 1.79 0.50; C4 -0.74 2.43 0.89; Co(s) 0.38 1.41 -0.71; Si(s) -1.61 -0.15 0.09; Co(s) 0.84 -1.14 -0.01; Si(s) 2.46 0.36 -0.62; Si(s) 1.90 3.51 0.18; Co(s) 3.99 2.07 -0.03; Si(s) -0.75 3.81 -0.35; Co(s) -2.41 2.10 -0.03"}}, "notes_on_the_results": {"doubts": ["C* moves an atom of the slab by 0.83 Å, so it doesn't simply lie on the face as that was cut."]}, "run_times": ["a search for a fragment's poses with the learned potential PET-MAD (100 atoms): 553 s on 16 vCPUs (Intel Xeon).", "a search for a step's saddles with the learned potential PET-MAD (100 atoms): 658 s on 16 vCPUs (Intel Xeon).", "rev-vdW-DF2 search for a saddle and its ends in our DFT code, with the learned potential PET-MAD choosing the steps (100 atoms): 1,138 s on 16 vCPUs (Intel Xeon).", "rev-vdW-DF2 relaxation of a slab in our DFT code (96 atoms): 26 s on 16 vCPUs (AMD EPYC).", "rev-vdW-DF2 single point on a slab in our DFT code, with a search for lower electronic states, 3 runs (96 to 100 atoms): 20 to 1,175 s each on 16 vCPUs (AMD EPYC, Intel Xeon).", "r²SCAN+rVV10 single point on a slab in our DFT code, with a search for lower electronic states, 2 runs (96 to 100 atoms): 140 to 282 s each on 16 vCPUs (AMD EPYC, Intel Xeon).", "optB88-vdW single point on a slab in our DFT code, with a search for lower electronic states, 2 runs (96 to 100 atoms): 38 to 70 s each on 16 vCPUs (AMD EPYC).", "RPBE single point on a slab in our DFT code, with a search for lower electronic states, 2 runs (96 to 100 atoms): 33 to 60 s each on 16 vCPUs (AMD EPYC, Intel Xeon).", "searches for saddles and their ends with a learned potential, and not DFT (100 atoms): 7 s on one shared H100.", "rev-vdW-DF2 force constants of an adsorbate by finite differences in our DFT code (100 atoms): 506 s on 16 vCPUs (AMD EPYC)."]}